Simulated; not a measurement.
{"property": "adsorption energy", "adsorbate": "N2H4", "adsorbate_name": "hydrazine", "adsorbate_formula": "H4N2", "surface": "bare rutile TiO₂(110)", "series": ["Adsorption of N2H4 on rutile TiO₂(110), changing how the surface is ended"], "definition": "The energy of the slab with one adsorbate, less those of the relaxed clean slab and the free adsorbate, so that a negative one means binding. It has no zero-point, thermal or spin–orbit term.", "method": "Plane-wave PAW DFT, with a dipole correction and Gaussian smearing of 0.01 eV, extrapolated to none. r²SCAN+rVV10 relaxed the slabs at a cutoff of 570 eV with a shifted 2×2 mesh. rev-vdW-DF2, RPBE-D3, HSE06-D3 and ωB97M-V are self-consistent single points on those structures, at 510 eV (570 for ωB97M-V). D3 is the dftd3 library's, with zero damping for RPBE and Becke–Johnson damping for HSE06. The free adsorbate is in a box, at Γ. The DFT code's cutoffs are the middle of a smooth edge, and its single points have its search for lower electronic states. The slab's runs have no spin, and that with the adsorbate was tested for a magnetic state.", "slab": "The slab was cut from the bulk crystal, with 3 trilayers, of which the lowest is held. Its back has split water, which stands in for the crystal below. Its cell has 78 O, 12 H and 36 Ti, and one adsorbate on one side, which is 0.87 per nm².", "search": "The learned potential PET-MAD with D3 proposed poses from 80 starts and 48 further moves. DFT took a few steps in 10 trials, and went on to relax 2. The search was for the whole molecule, and didn't look for its reactions, whose products may lie much lower. Starts were put in contact, so a barrier may lie between the gas and a structure here.", "known_errors": "Against 25 measured energies of small molecules on bare MgO, TiO₂ and ZnO, r²SCAN+rVV10 passed our check. It missed them by 0.12 eV on average (20% of their mean), always binding too strongly, and changes between like cases by 0.08 eV (23%). The other methods' errors in the energies were 9% in rev-vdW-DF2, 17% in RPBE-D3, 24% in HSE06-D3 and 19% in ωB97M-V. In 76 adsorptions of molecules on silicon and, less often, its oxide and nitride, mostly weak ones, the mean differences from our values corrected to CCSD(T) were 8% (0.05 eV) for r²SCAN+rVV10, 10% for rev-vdW-DF2, 12% for ωB97M-V, 15% for RPBE-D3 and 17% for HSE06-D3. In 70 random cases, two searches that were at least as thorough as this one differed by over 0.05 eV in five (by up to 1.2 eV, or about 50%), and in a sixth only one of them found a minimum with the molecule whole. So a lower structure is missed in a few per cent or more. In 25 cases, 1.3 to 2 times the area moved the energy by 0.02 eV on average (1%), and 0.19 at most. In 27 cases on nine crystalline faces, a slab half as thick again moved it by 0.01 eV on average (1%) and 0.08 at most, but on rutile TiO₂(110) the thickness moved it by up to 0.3 eV (12%).", "notes": ["Binding on this face swings with the number of layers. On the bare slab, split water is bound about 0.1 eV (8%) more strongly than the mean for six and seven layers, and NH₃ within 2% of it. The slab's highest filled level lies in its lower half, about 0.3 eV inside the upper half's gap."], "adsorption_energy_eV": {"r²SCAN+rVV10": -1.98, "rev-vdW-DF2": -1.79, "RPBE-D3": -1.67, "HSE06-D3": -1.93, "ωB97M-V": -1.97}, "agreement": "The 5 functionals agree on the sign. They span 0.31 eV, or 16% of r²SCAN+rVV10's value.", "log10_of_the_desorption_rate_per_s": {"about": "Only an estimate, which takes the binding energy for the barrier. Its prefactor of 1e15 per second is assumed, and could be off by two or three powers of ten. Each 0.1 eV of error in the energy is about another, and r²SCAN+rVV10 mostly binds too strongly, so the true rate is probably higher, and may lie outside the range. A reaction may come first.", "150 °C": {"r²SCAN+rVV10": -9, "range_over_the_functionals": [-9, -5]}, "300 °C": {"r²SCAN+rVV10": -2, "range_over_the_functionals": [-2, 0]}}, "in_r²SCAN+rVV10": {"geometry": {"about": "A bond here is a distance within 0.4 Å of the sum of two covalent radii, or 0.3 Å with H.", "binding": "2 of its N are each bonded to 1 Ti of the surface. It donates 1 hydrogen bond.", "bonds_to_the_surface": {"adsorbate N (which had bonds to 2 H and 1 N) to surface Ti (which had bonds to 5 O)": {"ang": [2.35, 2.35], "bond_index_ICOBI": [0.28, 0.28]}}, "hydrogen_bonds_ang": [{"adsorbate N–H···O": 2.29}], "height_of_its_lowest_N_over_the_outermost_O_ang": 0.84, "its_most_changed_bonds_free_and_adsorbed_ang": {"N–N": [[1.434, 1.453]], "N–H": [[1.011, 1.023], [1.015, 1.022], [1.011, 1.017], [1.015, 1.017]]}, "largest_move_in_the_slab_but_for_H_ang": {"O": 0.24}, "shortest_distance_to_its_periodic_images_ang": 8.33}, "parts_of_the_energy_eV": {"straining_the_slab": 0.51, "straining_the_adsorbate": 0.19, "joining_the_two_in_those_shapes": -2.68}, "rVV10's_term_within_the_whole_eV": -0.29, "bader_charges_e": {"net_on_the_adsorbate's_atoms": 0.17, "at_its_closest_bonds_before_and_after": {"adsorbate N (which had bonds to 2 H and 1 N)": [-0.69, -0.76], "surface Ti (which had bonds to 5 O)": [2.33, 2.34]}}, "dipole_of_the_free_adsorbate_debye": 1.91, "shift_of_the_vacuum_level_on_adsorption_eV": -1.2, "vibrations": {"about": "Harmonic and unscaled. The slab is fixed but for atoms bonded to the adsorbate (unless 6.5 or more times as heavy as their partner), so some modes are partly the slab's. The zero-point change is with all of it fixed. The adsorbed list has only modes with over 12% of their kinetic energy on the adsorbate. Modes against the surface are rough, and those under 100 cm⁻¹ aren't listed.", "free_per_cm": [3555, 3549, 3451, 3439, 1686, 1671, 1332, 1302, 1119, 990, 799, 427], "adsorbed_per_cm": [3497, 3492, 3384, 3372, 1649, 1634, 1413, 1245, 1139, 1132, 952, 626, 560, 436, 276, 220, 203, 135, 127], "change_of_zero_point_energy_on_adsorption_eV": 0.12}, "structure": {"about": "In Å, from the slab's nearest atom, with z along the outward normal.", "cell_ang": [[10.972, 0.0, 0.0], [3.312, 10.46, 0.0], [0.0, 0.0, 27.0]], "adsorbate": ["N -1.17 2.84 0.84", "N -0.19 3.92 0.85", "H -1.82 2.96 1.62", "H -0.66 1.96 0.97", "H 0.47 3.79 1.61", "H -0.70 4.80 0.99"], "nearest_atoms_of_the_slab": ["O 0.00 0.00 0.00", "O -1.39 6.80 0.00", "Ti -1.91 2.57 -1.37", "Ti 0.52 4.22 -1.37", "O 0.06 2.38 -1.35", "O -1.44 4.41 -1.33", "O -2.37 0.67 -1.11", "O 0.98 6.13 -1.10", "Ti 1.24 0.77 -1.12", "Ti -2.62 6.02 -1.11", "O 2.36 1.70 -0.01", "O -3.75 5.11 -0.01", "O 2.43 4.17 -1.12", "O -3.81 2.63 -1.11", "Ti -1.17 -0.95 -1.06", "Ti -0.22 7.74 -1.06"]}}, "orbital_levels_from_the_vacuum_eV": {"about": "A thin slab's edges differ from a thick crystal's, and may be those of either face. An empty level within 1.2 eV of the vacuum is left out.", "r²SCAN+rVV10": {"clean_slab_over_the_whole_zone": {"highest_filled": -7.53, "lowest_empty": -5.3}, "free_adsorbate": {"highest_filled": -6.03}, "clean_slab_on_the_mesh": {"highest_filled": -7.59, "lowest_empty": -5.22}, "with_the_adsorbate_on_the_mesh": {"highest_filled": -6.4, "lowest_empty": -4.01, "shares_of_those_on_the_adsorbate": [0.0, 0.0]}}, "HSE06": {"clean_slab_over_the_whole_zone": {"highest_filled": -8.26, "lowest_empty": -4.88}, "free_adsorbate": {"highest_filled": -6.9}, "clean_slab_on_the_mesh": {"highest_filled": -8.33, "lowest_empty": -4.82}, "with_the_adsorbate_on_the_mesh": {"highest_filled": -7.12, "lowest_empty": -3.59, "shares_of_those_on_the_adsorbate": [0.0, 0.0]}}}, "runs_below": "They are those on the slab with its adsorbate, and any that ran out of memory. The references' had like inputs, and are left out with their warnings. The first steps were stopped after six on purpose, which the DFT code can call a failure.", "run_times": ["search for poses with the learned potential PET-MAD-S 1.6.0 and D3 (132 atoms): 1,218 s on 16 vCPUs (AMD EPYC).", "r²SCAN+rVV10 first steps from several poses in the DFT code, 3 runs (132 atoms): 648 to 1,068 s each on 8 vCPUs (Intel Xeon).", "r²SCAN+rVV10 relaxation, 2 runs (132 atoms): 151 to 393 s each on 8 vCPUs (AMD EPYC).", "r²SCAN+rVV10 forces at displaced structures, for vibrations, in the DFT code (132 atoms): 3,408 s on 8 vCPUs (AMD EPYC).", "r²SCAN+rVV10 single point (132 atoms): 707 s on 16 vCPUs (Intel Xeon).", "rev-vdW-DF2 and RPBE single points (132 atoms): 111 s on 8 vCPUs (AMD EPYC).", "run in the DFT code that needed more memory, 2 runs: 762 to 1,546 s each on 8 vCPUs (AMD EPYC, Intel Xeon).", "HSE06 single point (132 atoms): 1,831 s on 16 vCPUs (Intel Xeon).", "ωB97M-V single point (132 atoms): 4,575 s on 16 vCPUs (Intel Xeon)."]}